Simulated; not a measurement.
{"formula": "CeU2O6", "space_group": "Immm", "property": "optical response and colour of a metal", "method": {"name": "r²SCAN+U (U = 1 eV on Ce and 1 eV on uranium)", "program": "dft", "known_error": "In our tests on 21 metals, its reflectance near 633 nm missed the measured one by 4 percentage points in the median, but by 19 to 28 in copper, TiN and AuAl₂, and in an earlier test by 38 in VN."}, "notes": ["The spectrum is that of independent particles, without local fields or spin–orbit coupling. The free electrons' damping isn't calculated, but taken as 0.1 eV. The transitions between bands are smeared by 0.1 eV, and their lifetimes, which would smooth peaks and dips, are left out.", "A reflectance is a flat surface's at normal incidence, and the colour is that of its mirror reflection in daylight. They and ε are means over polarisations. The film is free-standing and has that mean ε, and the sunlight is AM1.5G. The sphere is far smaller than the wavelength, and a value for a range is a mean over photon energy.", "The remaining notes are on the crystal's structure and ground state.", "The ground state's moments on uranium are the spins alone, without the orbital moments that spin–orbit coupling brings. The real moments on uranium, and their order, may be quite different, or they may vanish.", "An order of f orbitals can distort a crystal far more here than it really does.", "r²SCAN+U can choose the wrong magnetic order, or give one to a crystal that really has none."], "caution": "Some of these results are doubtful; see the notes after them.", "structure": {"cell": {"a": 3.875, "b": 5.459, "c": 11.572}, "sites": [["Ce", "2a", 0, 0, 0], ["U", "4i", 0, 0, 0.3339], ["O", "4h", 0, 0.2441, 0.5], ["O", "8l", 0, 0.2534, 0.1691]], "relaxed_in": "r²SCAN+U (U = 1 eV on Ce and 1 eV on uranium)", "starting_structure": "a calculated one from the Alexandria database"}, "values": {"unscreened_plasma_energy_of_free_electrons_eV": null, "polarisation_of_plasmon_and_onset": "none, as they are those of the mean ε", "lowest_plasmon_eV": null, "interband_onset_eV": null, "reflectance_percent": {"450 nm": 16, "550 nm": 14, "633 nm": 14, "650 nm": 14}, "permittivity_at_633_nm": {"ε1": 4.6, "ε2": 0.92}, "interband_ε2": {"0.5 eV": 7.7, "0.75 eV": 1.3, "1 eV": 0.93, "1.25 eV": 2.0, "1.5 eV": 1.5, "2 eV": 0.88, "3 eV": 0.45, "5 eV": 3.8}, "colour_CIELAB": {"L*": 45, "a*": 1, "b*": -3, "C*": 3}, "sunlight_absorbed_by_an_opaque_piece_percent": 83, "daylight_through_a_10_nm_film_percent": 88, "width_of_hyperbolic_range_eV": null, "absorption_of_a_small_sphere_in_water_um2_per_um3": {"400 to 700 nm": 2.2, "700 to 1350 nm": 3.4}, "mean_interband_ε2_from_800_to_2500_nm": 2.0}, "ground_state": {"method": "r²SCAN+U", "program": "dft", "energy_above_hull_meV_per_atom": 13, "magnetic_order": "ferromagnetic"}, "notes_on_the_results": {"notes": ["In this method it is a semimetal, whose few free carriers depend on how the Fermi level is smeared. Their plasma energy comes out about 0.5 eV (0.4 along a, 0.6 along b and 0.5 along c), which is too rough to count as a value, and the plasmon gets none either.", "Up to 8 eV, the mean ε₂ of the transitions between bands has a local peak of 1.9 at 1.3 eV. It is already over 1 at 0.3 eV, the lowest energy that is looked at, so no onset is given. But it falls under 1 higher up. Counting only energies below 5 eV, it stays there longest from 1.87 eV, and that stretch ends at 3.66 eV.", "At 633 nm, depending on the polarisation, it reflects 16% along a, 12% along b and 13% along c, a contrast of 4 points.", "Between 0.5 and 5 eV, a small sphere of it in water absorbs with its most prominent peak at 0.76 eV, where its cross-section for each volume is 19 μm² per μm³ and ε is −3.4 + 1.7i for the polarisation that absorbs most. The sphere's plasmon needs ε₁ near −3.5 and a small ε₂.", "From 0.48 eV to 0.84 eV the crystal is hyperbolic: ε₁ is negative for one polarisation and positive for another, and in both larger in size than ε₂. The loss matters least at 0.76 eV, where ε is 2.6 + 0.81i along a, −0.04 + 1.2i along b and 0.16 + 1.8i along c. Its lower end is set by the negative ε₁, and just beyond it ε is −16 + 16i at 35° from b. Its upper end is set by the negative ε₁, and just beyond it ε is −0.74 + 0.91i at 38° from b.", "These are the figures of the magnetic order that is given, and can change much with that order. The plasma energy and colour can be far off if the moments are false. Correlation, which makes the electrons of a narrow f band heavier, is left out, so the real plasma energies are probably lower. Its magnetic order, with its orbitals, has less symmetry than the structure, and so adds to any difference between polarisations. Domains, or warmth, would average that part out. r²SCAN+U misplaces the f levels of Ce and uranium, so the transitions from or to them are unreliable.", "The order of its spins splits polarisations that the structure makes alike, so its contrast between polarisations and any hyperbolic range may owe something to that order, and aren't given as values.", "The remaining notes are on the crystal's structure and ground state.", "An order of the f orbitals strains the crystal by up to 1.5% and shifts atoms by up to 0.04 Å, which is averaged out in the structure that is given.", "The crystal comes out as a metal with its U, which suits insulators: a U favours moments, and an order of charges or orbitals that would open a gap can be missed.", "Spin–orbit coupling takes the ground state's density of states at the Fermi level from 0.24 to 0.34 per eV per atom."]}, "run_times": {"this_property": ["r²SCAN+U single point with independent-particle optics (9 atoms, 896 k-points, 75 empty bands, k·p interpolation between the k-points, spin-polarised): 2.2 h on 16 vCPUs (Intel Xeon)."]}}